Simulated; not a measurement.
{"fragment": "SiH2CH3", "formula": "SiCH5", "covered_by": "Cl*, 10 in the cell, or 8.5 a nm²", "face": "CoSi(100)", "about": "Part of a network of reactions for the thermal atomic layer deposition of CoSi on itself. The slab was cut from the crystal at rev-vdW-DF2's lattice (a = 4.419 Å), and is 7.5 Å thick, with its lowest 50% of atoms held and Co and Si outermost. In rev-vdW-DF2 it had the lowest surface energy, by only 1 to 3%, of 29 endings of 6 low-index faces that aren't polar, each in its smallest cell, at chemical potentials midway between those of the film's equilibria with its two neighbouring solids. In rev-vdW-DF2's tests of this slab with Cl, CO and an adatom, a finer k-mesh than the energies' moved an energy of adsorption by up to 0.008 eV (0.5%), a wider cell (where the site was the same) by 0.005 eV (0.3%), and more held layers by 0.01 eV (0.7%), where the percentages are of those energies' mean size. The clean slab has no moment in rev-vdW-DF2, but r²SCAN+rVV10 has a magnetic state that is 20 meV an atom lower, which isn't used.", "method": "Plane-wave PAW DFT in our DFT code. rev-vdW-DF2 made the structures and vibrations, from starts that learned potentials proposed, and r²SCAN+rVV10, optB88-vdW and RPBE are single points on those structures. optB88-vdW is close kin to rev-vdW-DF2, so their agreement shows little. RPBE has no dispersion, so it binds large fragments too weakly, to the slab and to each other. A star marks what is adsorbed. Energies are electronic, with no zero-point energy unless they say so. PET-MAD ran with D3 dispersion. The slab is Co48Si48, with its lowest 48 atoms held, in a cell of 1.17 nm² by 25 Å, with a dipole correction. Its k-mesh is 2×2 shifted for structures and 3×3 for energies, which are extrapolated from a Gaussian smearing of 0.2 eV. Each energy had a search for lower electronic states. rev-vdW-DF2's also tested for a magnet, and the other methods have spin only where it found one. In a bond or a structure the slab's atoms are marked (s) and the layer's (l), and z is from the slab's highest atom under the layer alone. Atoms count as bonded within 1.22 times the sum of their covalent radii plus 0.1 Å, and hollows of different stacking aren't told apart. Wavenumbers are with the slab held still, so by the reduced mass the stretch of a bond to one of its atoms is too low, by up to about half where that atom is much the lighter. The layer is held still too, so the stretch of a heavy atom's bond to one of its light atoms can be several times too low. The layer's copies are spectators, and whatever the equation names is added to them. Every structure has that same count, which stay whole on the slab but are arranged anew, and its energy is taken against the layer alone, as its own search arranged it, which needn't be the lowest way. What is added can squeeze the spectators into the rest of a small cell, which can cost more than on a wide face at this coverage. Only a metal atom that is added, bare or in a complex, may bond to spectators, and not if one of its ligands is their like. Any other bond to one counts as another species, and so as another step. Whether such a layer would form, or last at a process's temperature, isn't tested here.", "the_layer_alone_in_rev-vdW-DF2": {"copies_by_their_bonds": {"Cl to 1 Co and 1 Si": 8, "Cl to 1 Si": 2}, "it_rebuilds_the_face": "It moves atoms of the slab by up to about 1.1 Å."}, "known_errors": ["Against 9 binding energies of H, O and small molecules on Ru, Rh and Ir, derived from measurements, the mean absolute error was 0.33 eV (29% of the mean size) in rev-vdW-DF2, 0.49 (43%) in r²SCAN+rVV10, 0.33 (29%) in optB88-vdW and 0.29 (25%) in RPBE. In rev-vdW-DF2, all of them were too strong. RPBE's error is mostly that of NH₃ and two alkanes, which it binds too weakly or not at all. In rev-vdW-DF2, 7 differences between them of over 0.2 eV (0.61 on average) were 25% off, and 100% had the right sign. So rev-vdW-DF2 missed our pass mark (0.2 eV and 25%, with differences under 50% off and 85% right in sign). Trends between faces are barely tested. No measured case had a halogen, a precursor or a large ligand, or was on Mo or a compound.", "That check is of clean faces. Among spectators only two values were checked, water's binding among O on Ru and CO's barrier to burning among O on Rh (with 0.44 of a layer, against the measured 0.5), and the mean absolute error was 0.18 eV (20% of the mean size) in rev-vdW-DF2, 0.33 (37%) in r²SCAN+rVV10, 0.18 (21%) in optB88-vdW and 0.27 (30%) in RPBE. These are too few for a pass.", "A lower arrangement may exist. A fragment that is no step's reactant has seldom had such a start.", "Of 161 random states and tops on covered faces, a search twice as long from another seed found one lower by over 0.1 eV for 29 (18%), by 1.12 eV at most, and only a higher one for 25. It found one for 1 of the 2 that had none.", "In 14 random cases with no spin in the narrower cells, VASP's r²SCAN+rVV10 gave the saddles' heights over their two ends within 0.008 eV of this program's on average (1.0% of their mean size), and 0.04 eV at worst."], "search": "The learned potential PET-MAD relaxed 124 starts, and then 64 changes to the lowest. Some were set aside, as it bonded to a spectator (48 starts); a spectator rose out of contact with the slab (16 starts); one of the slab's atoms left its site (3 starts). Another learned potential relaxed the lowest again. DFT relaxed 4 of the proposed structures.", "reaction": "CH4(g) + SiH4(g) → SiH2CH3* + 1.5 H2(g)", "its_energy_eV": {"covered": {"rev-vdW-DF2": 0.32, "r²SCAN+rVV10": 0.25, "optB88-vdW": 0.51, "RPBE": 1.68, "range": "1.43 eV, 207% of their mean size (0.26 eV without RPBE)", "signs": "agree"}, "clean": {"rev-vdW-DF2": -1.02, "r²SCAN+rVV10": -1.25, "optB88-vdW": -0.86, "RPBE": -0.24}}, "rise_from_the_clean_face_eV": {"rev-vdW-DF2": 1.34, "r²SCAN+rVV10": 1.5, "optB88-vdW": 1.37, "RPBE": 1.92, "range": "0.58 eV, 38% of their mean size (0.16 eV without RPBE)", "signs": "agree"}, "in_rev-vdW-DF2": {"bonded": "Si to 2 Co and 3 Si; H to 1 Co", "bonded_on_the_clean_face": "Si to 2 Co and 2 Si; H to 1 Co", "bonds_to_the_slab_Å": {"Si5–Co(s)": [2.31, 2.41], "Si5–Si(s)": [2.77, 2.86, 2.87], "H6–Co(s)": [1.57]}, "own_bonds_Å": {"C1–H2": 1.1, "C1–H3": 1.1, "C1–H4": 1.09, "C1–Si5": 1.89, "Si5–H6": 1.7, "Si5–H7": 1.49}, "bader_charge_e": 0.23, "bader_charges_e": {"C1": -0.69, "H2": 0.04, "H3": 0.03, "H4": 0.05, "Si5": 1.88, "H6": -0.44, "H7": -0.64}, "work_function_eV": {"the_layer_alone": 5.66, "with_it": 5.43}, "wavenumbers_cm-1": "150 161 202 220 235 264 518 638 671 727 769 891 1127 1221 1387 1395 1702 2161 2947 3019 3088", "to_the_nearest_spectators_Å": ["H7–Cl(l) 2.46", "H4–Cl(l) 2.52", "H6–Cl(l) 2.75"], "structure_Å": "C1 0.00 0.00 2.42; H2 -0.94 -0.01 3.00; H3 0.65 0.79 2.82; H4 0.49 -0.97 2.54; Si5 -0.45 0.52 0.67; H6 -2.15 0.54 0.65; H7 -0.25 1.99 0.81; Co(s) 0.32 -0.18 -1.51; Si(s) -0.71 2.07 -1.61; Si(s) -1.21 -1.89 -0.67; Si(s) 1.90 1.35 -0.77; Co(s) -2.14 0.31 -0.90; Cl(l) 0.83 4.12 1.38; Cl(l) 1.58 -2.93 1.38; Cl(l) -4.77 0.77 1.44"}, "notes_on_the_results": {"doubts": ["SiH2CH3*, with the layer, moves an atom of the slab by about 1.14 Å, so it doesn't simply lie on the face as that was cut."]}, "run_times": ["a search for a fragment's layers with the learned potential PET-MAD (114 atoms): 3,923 s on 16 vCPUs (AMD EPYC).", "anneals by molecular dynamics, and relaxations with a learned potential, and not DFT (106 atoms): 85 s on one shared H100.", "relaxations with a learned potential, and not DFT, 2 runs (106 to 113 atoms): 1 to 2 s each on one shared H100.", "rev-vdW-DF2 relaxation of a slab in our DFT code, 9 runs (106 to 113 atoms): 94 to 359 s each on 16 vCPUs (AMD EPYC, Intel Xeon).", "rev-vdW-DF2 single point on a slab in our DFT code, with a search for lower electronic states, 3 runs (106 to 113 atoms): 36 to 604 s each on 16 vCPUs (AMD EPYC).", "a search for a fragment's poses with the learned potential PET-MAD (103 atoms): 288 s on 16 vCPUs (AMD EPYC).", "a search for a fragment's poses among spectators with the learned potential PET-MAD (113 atoms): 840 s on 16 vCPUs (AMD EPYC).", "r²SCAN+rVV10 single point on a slab in our DFT code, with a search for lower electronic states, 2 runs (106 to 113 atoms): 188 to 257 s each on 16 vCPUs (AMD EPYC, Intel Xeon).", "optB88-vdW single point on a slab in our DFT code, with a search for lower electronic states, 2 runs (106 to 113 atoms): 56 to 72 s each on 16 vCPUs (AMD EPYC).", "RPBE single point on a slab in our DFT code, with a search for lower electronic states, 2 runs (106 to 113 atoms): 47 to 90 s each on 16 vCPUs (AMD EPYC, Intel Xeon).", "rev-vdW-DF2 force constants of an adsorbate by finite differences in our DFT code, 2 runs (113 atoms): 468 to 531 s each on 16 vCPUs (AMD EPYC)."]}